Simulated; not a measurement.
{"formula": "Zn2TeSe", "space_group": "I-42d", "property": "point defect", "of": {"defect": "N on Te's site"}, "method": {"name": "r²SCAN+rVV10 supercell at one k-point, searched from several starting structures in PBEsol, corrected for its size, and set against HSE06's band edges", "program": "VASP 6.6.1, with our DFT code for the band edges and the permittivity, and pydefect 0.10.1 for the correction", "known_error": "Twenty-four acceptors' levels were 0.26 eV from measured ones on average, and mostly too deep; formation energies were 0.5 eV off for Schottky and Frenkel pairs, nearly all in halides, and a like calculation of neutral oxygen vacancies was 0.8 eV off."}, "notes": ["Charges from +1 to −1 were calculated, in a supercell of 48 atoms whose images lie 11.0 Å apart. There, at one mean-value k-point, away from Γ, VASP relaxed eight defect structures with PBEsol, and then, with r²SCAN+rVV10, the best at each charge that the defect held. A relaxation stops, often at its first step in the second functional, once it is predicted to gain under 4 meV more in the first or 8 meV in the second, and that gain is counted. One that runs out of steps may have up to 50 meV left. The size correction (after Kumagai and Oba) uses a static permittivity of 10.0.", "N₂ is taken as no richer than at 1000 K and 1 bar, and all else is at 0 K.", "Only the nearest neighbours are listed, so longer bonds may be left out.", "The remaining notes are on the crystal's structure and ground state.", "The gap in r²SCAN+rVV10 is typically 20 to 30% too narrow, by our tests.", "With spin–orbit coupling a gap in r²SCAN+rVV10 is usually too narrow, so it needn't be nearer the real one than the gap without."], "values": {"host_band_gap_eV": 2.28, "stable_charges": [0, -1], "transition_levels": [{"charges": "0/-1", "above_valence_band_eV": 0.06, "below_conduction_band_eV": 2.23, "kind": "shallow acceptor"}], "formation_energy_with_fermi_level_at_valence_band_top_eV": {"0": 2.74, "-1": 2.8}, "formation_energy_with_fermi_level_in_mid_gap_eV": 1.66, "growth_for_these_energies": {"favours_the_defect": "most", "chemical_potentials_from_elements_at_0_K_eV": {"N": -1.03, "Te": -1.07}, "in_equilibrium_with": ["the phases into which the crystal would decompose, in its place", "N₂ gas at 1000 K and 1 bar", "elemental Zn", "solid ZnTe from the Materials Project"]}}, "structure": {"cell": {"a": 5.861, "c": 11.712}, "sites": [["Zn", "8d", 0.274, 0.25, 0.125], ["Te", "4a", 0, 0, 0], ["Se", "4b", 0, 0, 0.5]], "relaxed_in": "r²SCAN+rVV10", "starting_structure": "a calculated one from the Alexandria database"}, "ground_state": {"method": "r²SCAN+rVV10", "program": "our DFT code", "energy_above_hull_meV_per_atom": 14, "magnetic_order": "none"}, "notes_on_the_results": {"notes": ["Aligned by the mean electrostatic potential, HSE06's valence-band top lies 0.28 eV below r²SCAN+rVV10's, and its conduction-band bottom 0.24 eV above r²SCAN+rVV10's, whose gap is 1.77 eV with the supercell's settings. These values leave out spin–orbit coupling, which narrows the ground state's gap by 0.19 eV. Unless it is said below, a deep level stays put while those edges move, so its depth changes by that edge's shift.", "The level (0/−1) is shallow: no deeper state of its hole was found by a search that began in PBEsol, and a hydrogen-like model with a calculated band mass of 0.4 free-electron masses binds it by roughly 0.055 eV.", "At a charge of −1, it has 4 Zn at 1.98 Å, where Te had 4 Zn at 2.62 Å.", "These energies put the crystal 14 meV per atom above its competing phases of other formulas, which is within the functional's error, so it is taken as level with them, which narrows the chemical potentials' range or fixes them.", "The remaining notes are on the crystal's structure and ground state.", "An estimate puts this formula's other structure higher. It rests on a stored DFT result in our DFT code's r²SCAN, shifted by a fit to the scale of our DFT code's r²SCAN+rVV10. Only the shift depends on a structure that a learned potential relaxed."]}, "run_times": {"this_property": ["Our DFT code, r²SCAN single point, 2 runs (8 atoms): 8 s (75 k-points) and 12 s (200 k-points) on 4 vCPUs (AMD EPYC).", "Our DFT code, r²SCAN single point with band energies, 3 runs (8 atoms): from 9 s (75 k-points, bands at 13 k-points) to 35 s (75 k-points, bands at 49 k-points) on 4 vCPUs, summing to 61 s.", "Our DFT code, HSE06 single point with band energies (8 atoms, 75 k-points, bands at 1 k-point): 37 s on 16 vCPUs (AMD EPYC).", "Our DFT code, r²SCAN DFPT Γ-point phonons, permittivity and Born charges with their ground state (8 atoms, 75 k-points, 7×7×7 k-mesh for the density and further k-points of its own for the field's response): 44 s on 16 vCPUs (AMD EPYC).", "pydefect, finite-size charge corrections, 7 runs: 2 to 3 s each on 4 vCPUs (Intel Xeon), summing to 16 s.", "Its runs, timed or not, include those on the perfect crystal, and any on an element, but not those behind its hull of competing phases."]}}